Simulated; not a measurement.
{"formula": "CuAlCOCl4", "space_group": "P-1", "property": "Seebeck coefficient against doping and temperature", "of": {"carriers": "holes"}, "method": {"name": "Boltzmann equation at a constant relaxation time, on r²SCAN's bands with spin–orbit coupling and without rVV10", "program": "The DFT code and BoltzTraP2 26.3.1", "known_error": "In our only tests with gaps over 1 eV in r²SCAN, on three oxides and TiCoSb, whose gaps reach 2.2 eV, it fell short of all 14 measured coefficients, typically by a third."}, "notes": ["BoltzTraP2 interpolated the bands from 61 k-points that symmetry leaves distinct, and misses further points near the edges by about 2 meV.", "Each mass is that of one parabolic band with as many holes and the same conductivity or Seebeck coefficient.", "The values without an axis are for grains of all orientations side by side. In so low a symmetry the axes are the conductivity's principal ones, which are found anew at each doping and temperature.", "While one sign of carrier conducts, the coefficient depends on how the relaxation time changes with energy, and not on its length. The second set of values has scattering in proportion to the density of states, which in doped crystals missed measurements by more, nearly always falling short, and sometimes had the wrong sign.", "Doping only moves the Fermi level in the static crystal's bands, which is crude at 10²¹ per cm³. Phonon drag and polarons are left out, and whether the crystal can be so doped or so heated isn't calculated.", "The remaining notes are on the crystal's structure and ground state.", "r²SCAN binds monovalent Cu in halides too weakly against divalent Cu and the metal, by 0.3 to 0.5 eV for each Cu atom in our tests against measurement. So it makes the real CuCl, CuBr and CuI unstable, and halides with less Cu too stable.", "r²SCAN+rVV10 puts Cu's and Ag's filled d levels too high, so such a compound's gap is typically 1 to 2 eV too narrow, and can close."], "caution": "Some of these results are doubtful; see the notes after them.", "structure": {"cell": {"a": 6.889, "b": 6.664, "c": 8.443, "alpha": 69.93, "beta": 84.7, "gamma": 86.1}, "sites": [["Cu", "2i", 0.2421, 0.0266, 0.2256], ["Al", "2i", 0.2497, 0.214, 0.7612], ["C", "2i", 0.2639, 0.294, 0.2265], ["O", "2i", 0.2859, 0.4562, 0.2359], ["Cl", "2i", 0.0195, 0.1814, 0.6139], ["Cl", "2i", 0.211, 0.4964, 0.8212], ["Cl", "2i", 0.2569, 0.9266, 0.9846], ["Cl", "2i", 0.4824, 0.7912, 0.3926]], "relaxed_in": "r²SCAN+rVV10", "starting_structure": "a calculated one from the Materials Cloud three-dimensional crystals database, as copied in the data set Massive Atomic Diversity"}, "values": {"net_doping_per_cm3": [1e+18, 1e+19, 1e+20, 1e+21], "seebeck_coefficient_microvolt_per_K": {"300 K": [765, 566, 368, 166], "600 K": [809, 611, 412, 212], "900 K": [833, 635, 436, 236]}, "seebeck_coefficient_with_scattering_by_density_of_states_microvolt_per_K": {"300 K": [753, 555, 356, 159], "600 K": [821, 623, 425, 228], "900 K": [853, 655, 456, 258]}, "seebeck_coefficient_by_axis_microvolt_per_K": {"best conducting": {"300 K": [757, 559, 360, 157], "600 K": [804, 605, 407, 209], "900 K": [844, 646, 448, 253]}, "second": {"300 K": [766, 568, 369, 166], "600 K": [808, 610, 411, 212], "900 K": [826, 627, 428, 225]}, "third": {"300 K": [784, 586, 388, 190], "600 K": [824, 626, 426, 218], "900 K": [820, 621, 422, 215]}}, "conductivity_over_relaxation_time_1e18_per_ohm_m_s": {"300 K": [0.0011, 0.011, 0.11, 0.99], "600 K": [0.00066, 0.0066, 0.065, 0.6], "900 K": [0.00048, 0.0048, 0.047, 0.45]}, "conductivity_over_relaxation_time_by_axis_1e18_per_ohm_m_s": {"best conducting": {"300 K": [0.0017, 0.017, 0.17, 1.5], "600 K": [0.00092, 0.0092, 0.091, 0.83], "900 K": [0.00068, 0.0068, 0.067, 0.64]}, "second": {"300 K": [0.0012, 0.012, 0.11, 1.0], "600 K": [0.00066, 0.0066, 0.066, 0.61], "900 K": [0.00047, 0.0047, 0.047, 0.44]}, "third": {"300 K": [0.00056, 0.0056, 0.056, 0.5], "600 K": [0.00039, 0.0039, 0.039, 0.36], "900 K": [0.00028, 0.0028, 0.028, 0.26]}}, "fermi_level_below_the_valence_band_top_eV": {"300 K": [-0.19, -0.13, -0.07, -0.01], "600 K": [-0.42, -0.31, -0.19, -0.06], "900 K": [-0.67, -0.49, -0.31, -0.12]}, "conductivity_mass_in_electron_masses": {"300 K": [25, 25, 25, 29], "600 K": [43, 43, 43, 47], "900 K": [59, 59, 59, 63]}, "seebeck_mass_in_electron_masses": {"300 K": [8.2, 8.2, 8.1, 7.1], "600 K": [5.8, 5.8, 5.7, 5.3], "900 K": [4.6, 4.6, 4.6, 4.4]}, "highest_power_factor_over_relaxation_time_1e10_W_per_m_K2_s": {"300 K": 2.8, "600 K": 2.7, "900 K": 2.5}, "doping_at_that_power_factor_per_cm3": {"300 K": 7e+20, "600 K": 1e+21, "900 K": 1e+21}, "seebeck_coefficient_at_that_power_factor_microvolt_per_K": {"300 K": 200, "600 K": 212, "900 K": 236}, "gap_of_these_bands_eV": 4.03}, "ground_state": {"method": "r²SCAN+rVV10", "program": "dft", "energy_above_hull_meV_per_atom": 134, "magnetic_order": "none"}, "notes_on_the_results": {"notes": ["The holes are so heavy that they may hop rather than move in bands, which the calculation assumes.", "The bands have a gap of 4.03 eV, against a gap of 4.04 eV without spin–orbit coupling.", "Within 0.3 eV of their top, the valence bands have maxima at the zone-boundary point k = (0.5, 0, 0) (one valley), at the zone-boundary point k = (0.5, 0, 0.5) (one valley, 0.07 eV lower), at the zone-boundary point k = (0, 0.5, 0) (one valley, 0.18 eV lower) and at the zone-boundary point k = (0, 0, 0.5) (one valley, 0.29 eV lower). Here k is in the reciprocal axes of the conventional cell. Valleys with a barrier of under 15 meV between them count as one.", "The highest power factor is sought among the dopings of 10¹⁷ to 10²¹ per cm³ that give the coefficient the carriers' own sign, and leave the Fermi level within 0.5 eV of the gap. At 600 and 900 K it is still rising at one of those limits.", "The remaining notes are on the crystal's structure and ground state.", "The crystal's relaxation moved far from the starting structure."]}, "run_times": {"this_property": ["r²SCAN single point (16 atoms, 32 k-points): 16 s on 4 vCPUs (AMD EPYC).", "r²SCAN single point (16 atoms, 120 k-points): 11 s on 16 vCPUs (AMD EPYC).", "r²SCAN single point with band energies, 2 runs (16 atoms, 32 k-points): 11 s (bands at 106 k-points) and 11 s (bands at 53 k-points) on 16 vCPUs (AMD EPYC).", "r²SCAN single point with band energies (16 atoms, 32 k-points, bands at 15 k-points): 16 s on 4 vCPUs (AMD EPYC).", "r²SCAN+SOC single point with band energies, 2 runs (16 atoms, 32 k-points): 38 s (bands at 40 k-points) and 43 s (bands at 61 k-points) on 16 vCPUs (Intel Xeon).", "BoltzTraP2, band interpolation and Boltzmann transport (16 atoms, 15 bands, 61 irreducible k-points): 4 s on 4 vCPUs (Intel Xeon).", "BoltzTraP2, band interpolation and search for valleys (16 atoms, 15 bands, 61 irreducible k-points): 2 s on 4 vCPUs (Intel Xeon).", "Together these used 33 vCPU-minutes."]}}